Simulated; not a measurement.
{"material": "amorphous SiO₂/largely crystalline HfO₂ with an oxide layer of 50% Dy and 50% Sn", "family": "dipole layers between amorphous silica and largely crystalline hafnia", "design": {"dopant": "Sn", "codopant": "Dy", "share": 50}, "added_cations_1e14_per_cm2": {"Dy": 3.63, "Sn": 3.63}, "method": "Learned potentials made this structure. NEP89 quenched the two films, and PET-MAD relaxed them, and then, with every mass set to 25 u, melted the middle of the stack at 5000 K, held it at 3200 K for 4.5 ps, cooled it to 1400 K in 9 ps and then to 100 K, and relaxed it. r²SCAN in our DFT code at 500 eV (PAW, Γ point, dipole correction) then relaxed it for up to 12 steps, towards 0.12 eV/Å. Atoms tagged 0 stayed where the potentials put them, and those tagged 2 moved as one body. The undoped stacks' and crystalline oxides' values were calculated beforehand in our DFT code, with the same PAW files. A threshold shift is the vacuum step of a blank, which is the same stack with a layer of HfO₂, less this stack's. The learned potential is poor for open 4f shells, so it melted Y in place of Dy, and only the DFT relaxation tells the two apart. There Dy is trivalent, with its 4f electrons held in the core, so their levels are left out of the gap.", "check_against_measurements": "This method missed its check: for six elements, differences between mean shifts were 0.32 V off, where 0.25 was allowed and predicting no change gives 0.44. That supports a large change's direction, and not its size. The other quantities are unchecked. Measured with Dy alone, in other stacks: about −0.25 V from a 1 nm cap, of which an unknown share reached the interface (Van Elshocht et al., Journal of Vacuum Science and Technology B 27, 209, 2009). No measured shift was compared for Sn.", "limits": "There is no silicon channel, gate metal or fixed charge, and the layer was put at the interface by hand. The potentials have no explicit long-range electrostatics. PET-MAD's energies favour large dipoles more than r²SCAN's do, so it probably exaggerates differences between layers. The slab's free faces can set its gap. The melt's height is fixed by an assumed volume for each oxide, which the added thickness mostly repeats.", "note": "This is one small glass. Its step scatters from glass to glass by 0.6 to 1.2 V, depending on the layer, so only the mean of many is a prediction. A state's shares are as our DFT code divides it among the atoms, and another division would give other shares.", "caution": "Some of these results are doubtful; see the notes after them.", "zero_of_the_shifts": "The blank only adds HfO₂ to HfO₂, which should shift nothing, yet its vacuum step lies 0.26 ± 0.05 V from that of the stack with no layer, for an unknown cause. So the zero of these shifts is unsure by about that much, and those from the blank were mostly more negative than the measured ones. This layer's mean shift is negative from the blank and positive from the stack with no layer, so the calculation doesn't show which way it moves a threshold.", "threshold_shift_of_all_cells_V": {"mean": -0.231, "standard_error": 0.069, "cells": 121, "mean_from_the_stack_with_no_layer": 0.03}, "r2SCAN": {"vacuum_step_hafnia_less_silica_eV": -1.795, "slab_gap_eV": 3.286, "highest_filled_state_shares": {"O": 0.95, "Si": 0.04, "Hf": 0.0, "Dy": 0.01, "Sn": 0.0}, "lowest_empty_state_shares": {"O": 0.58, "Si": 0.03, "Hf": 0.07, "Dy": 0.04, "Sn": 0.28}, "threshold_shift_V": 0.295, "largest_force_left_eV_per_angstrom": 0.448, "dopants": {"Dy": {"effective_coordination_number": 5.56, "oxygen_bond_angstrom": 2.273, "share_of_its_oxygens_on_Si": 0.67, "share_of_its_oxygens_on_Hf": 0.33}, "Sn": {"effective_coordination_number": 4.97, "oxygen_bond_angstrom": 2.022, "share_of_its_oxygens_on_Si": 0.42, "share_of_its_oxygens_on_Hf": 0.47}}, "Si_O_Si_bridges": 40, "oxygens_on_one_Si": 16, "O_O_bonds": 0}, "structure_from_the_learned_potentials": {"cell_angstrom": [10.5, 10.5, 29.0], "elements": "O Si O O O O Si O O O Si O O O Si O O Si O Si O Si O O O Si O Si Si O Si Si O O O O Si O O O O O Si O O O O O Si Si Si Si O O O O O O O O Si O O Si Si Si O O Si O Si O O Hf O Hf Hf Hf Hf O Hf O Hf Hf O O Hf O Hf O Hf O Hf O O Hf O O O Hf O Hf O O O O O O O O O O Hf O O O O O O O O O O O Hf Hf Hf O Hf O O Hf O O O O Hf O Hf O Hf O O O O O O O O O O O O O Dy O O Sn O Dy Sn Dy Sn O Sn Dy", "tags": "0101000010011010010001010111010000100011110111101101010110111110100100111122112212211212121122221111122122211221212221111222122111121211122221211111111111111111111111", "positions_angstrom": [[2.121, 7.28, 5.083], [6.62, 8.823, 9.759], [10.264, 1.556, 7.818], [6.23, 0.187, 18.348], [2.691, 8.242, 7.572], [8.355, 8.876, 6.637], [4.831, 10.38, 5.966], [0.05, 10.174, 5.857], [8.343, 3.585, 11.765], [6.27, 8.581, 8.205], [0.687, 0.964, 6.594], [2.705, 8.707, 10.974], [1.538, 2.489, 9.649], [10.127, 7.461, 5.454], [1.291, 7.851, 13.931], [0.096, 8.623, 7.87], [5.405, 4.219, 6.233], [4.798, 5.07, 9.948], [1.073, 3.748, 7.423], [0.381, 2.865, 8.577], [3.674, 9.359, 5.388], [9.716, 4.219, 11.121], [3.021, 3.514, 5.56], [7.582, 7.738, 10.356], [0.8, 4.905, 5.099], [6.252, 4.02, 14.93], [6.096, 3.675, 13.299], [1.237, 0.119, 14.533], [0.868, 6.426, 5.666], [1.049, 10.171, 16.072], [1.425, 3.586, 5.847], [3.498, 0.993, 8.189], [4.831, 1.484, 5.492], [4.603, 10.494, 7.559], [7.101, 10.337, 10.242], [6.742, 6.724, 6.476], [9.913, 8.779, 6.407], [4.023, 2.496, 7.791], [3.558, 1.057, 9.798], [3.796, 3.798, 10.174], [8.113, 0.418, 12.611], [9.649, 5.778, 11.354], [6.857, 8.356, 6.719], [4.062, 6.352, 10.649], [0.015, 8.728, 11.475], [9.837, 3.679, 9.549], [6.116, 4.713, 10.846], [1.055, 6.288, 7.285], [1.303, 7.904, 11.127], [6.766, 3.574, 11.776], [1.317, 7.613, 8.175], [8.832, 0.685, 14.056], [0.813, 2.128, 5.444], [1.65, 6.993, 12.558], [2.126, 0.716, 7.337], [5.528, 0.122, 12.573], [2.808, 2.14, 12.063], [6.137, 9.443, 5.723], [6.292, 2.094, 11.324], [1.284, 7.107, 9.705], [4.1, 7.923, 11.13], [1.936, 9.387, 13.76], [7.82, 7.402, 16.308], [5.452, 5.758, 6.846], [6.815, 0.578, 11.635], [3.242, 7.932, 6.055], [4.287, 6.706, 6.239], [5.132, 8.822, 10.376], [4.372, 2.923, 6.248], [5.309, 5.519, 8.453], [2.923, 2.427, 10.465], [8.625, 10.094, 15.22], [5.903, 5.43, 17.903], [0.652, 5.611, 18.092], [2.541, 3.396, 21.896], [4.291, 4.81, 22.382], [2.591, 7.426, 19.989], [9.34, 3.63, 19.806], [4.291, 10.058, 22.395], [6.046, 5.922, 22.102], [5.918, 8.994, 19.574], [9.54, 3.393, 21.9], [0.791, 4.808, 22.382], [2.465, 0.092, 19.487], [1.816, 3.858, 17.523], [2.541, 0.67, 22.099], [9.308, 8.336, 19.816], [4.29, 8.684, 23.867], [1.416, 1.945, 16.988], [7.787, 3.435, 23.855], [5.277, 1.64, 17.286], [2.547, 8.762, 18.55], [9.542, 2.142, 23.484], [2.54, 8.644, 21.912], [4.288, 3.438, 23.853], [0.792, 10.056, 22.395], [0.404, 3.547, 12.012], [2.229, 7.223, 15.09], [4.454, 7.81, 12.719], [9.411, 8.409, 16.109], [0.382, 3.112, 15.391], [7.793, 4.808, 22.385], [0.791, 6.242, 23.913], [7.836, 9.867, 20.195], [4.292, 0.999, 23.912], [6.038, 3.398, 21.898], [6.039, 8.646, 21.912], [9.533, 4.322, 17.868], [0.734, 4.41, 20.106], [0.792, 0.998, 23.914], [0.794, 3.437, 23.853], [7.431, 7.42, 19.633], [2.542, 7.389, 23.491], [4.363, 4.715, 20.336], [7.797, 6.242, 23.916], [9.541, 0.665, 22.104], [6.043, 0.671, 22.102], [0.789, 9.848, 20.283], [7.677, 4.432, 15.523], [9.97, 1.617, 17.352], [4.372, 2.81, 18.496], [9.542, 5.92, 22.098], [9.539, 8.642, 21.911], [4.291, 6.244, 23.911], [6.025, 5.772, 19.774], [7.79, 10.056, 22.397], [6.042, 2.146, 23.483], [0.139, 7.023, 16.92], [2.814, 3.751, 19.4], [4.256, 10.102, 20.272], [3.219, 0.655, 17.427], [2.542, 2.147, 23.481], [4.741, 10.47, 15.132], [2.54, 5.923, 22.097], [7.768, 4.751, 20.269], [4.622, 7.341, 20.084], [8.272, 0.639, 18.402], [7.792, 0.997, 23.917], [9.543, 7.389, 23.491], [0.792, 8.684, 23.867], [6.043, 7.391, 23.493], [5.268, 8.341, 17.735], [7.787, 8.682, 23.869], [7.358, 2.146, 17.305], [4.768, 7.772, 15.259], [2.583, 5.823, 18.828], [1.736, 1.915, 19.117], [10.222, 7.914, 14.251], [7.25, 8.174, 13.509], [8.77, 1.825, 19.811], [2.266, 1.426, 14.657], [5.389, 2.739, 15.519], [9.266, 9.329, 18.049], [3.05, 3.998, 13.946], [3.68, 6.078, 13.929], [8.342, 2.11, 14.569], [0.406, 7.064, 19.664], [1.37, 3.049, 13.583], [10.475, 0.754, 13.732], [3.336, 9.054, 16.456], [5.617, 9.058, 13.901], [4.372, 1.802, 13.681], [8.927, 3.065, 16.239], [5.389, 5.377, 15.145], [6.003, 6.834, 16.553], [8.785, 7.594, 12.081]]}, "structure_after_r2SCAN": {"cell_angstrom": [10.5, 10.5, 29.0], "elements": "O Si O O O O Si O O O Si O O O Si O O Si O Si O Si O O O Si O Si Si O Si Si O O O O Si O O O O O Si O O O O O Si Si Si Si O O O O O O O O Si O O Si Si Si O O Si O Si O O Hf O Hf Hf Hf Hf O Hf O Hf Hf O O Hf O Hf O Hf O Hf O O Hf O O O Hf O Hf O O O O O O O O O O Hf O O O O O O O O O O O Hf Hf Hf O Hf O O Hf O O O O Hf O Hf O Hf O O O O O O O O O O O O O Dy O O Sn O Dy Sn Dy Sn O Sn Dy", "tags": "0101000010011010010001010111010000100011110111101101010110111110100100111122112212211212121122221111122122211221212221111222122111121211122221211111111111111111111111", "positions_angstrom": [[2.121, 7.28, 5.083], [6.944, 8.837, 9.635], [10.264, 1.556, 7.818], [6.394, -0.025, 18.096], [2.691, 8.242, 7.572], [8.355, 8.876, 6.637], [4.831, 10.38, 5.966], [0.05, 10.174, 5.857], [8.474, 3.741, 11.826], [6.27, 8.581, 8.205], [0.687, 0.964, 6.594], [3.06, 8.701, 10.671], [1.564, 2.499, 9.628], [10.127, 7.461, 5.454], [1.562, 7.873, 13.742], [0.096, 8.623, 7.87], [5.405, 4.219, 6.233], [4.865, 5.03, 9.951], [1.073, 3.748, 7.423], [0.381, 2.865, 8.577], [3.674, 9.359, 5.388], [9.822, 4.316, 11.084], [3.021, 3.514, 5.56], [8.259, 8.031, 9.936], [0.8, 4.905, 5.099], [6.356, 3.954, 14.774], [6.153, 3.591, 13.155], [1.378, 0.072, 14.365], [0.868, 6.426, 5.666], [1.032, 9.996, 15.83], [1.425, 3.586, 5.847], [3.498, 0.993, 8.189], [4.831, 1.484, 5.492], [4.603, 10.494, 7.559], [7.109, 10.419, 10.032], [6.742, 6.724, 6.476], [9.913, 8.779, 6.407], [4.023, 2.496, 7.791], [3.587, 1.048, 9.797], [3.854, 3.773, 10.207], [8.351, 0.368, 12.317], [9.79, 5.878, 11.245], [6.857, 8.356, 6.719], [4.206, 6.258, 10.835], [0.413, 8.911, 11.406], [9.852, 3.69, 9.545], [6.251, 4.703, 10.739], [1.055, 6.288, 7.285], [1.621, 8.004, 10.999], [6.918, 3.588, 11.677], [1.317, 7.613, 8.175], [9.013, 0.625, 13.796], [0.813, 2.128, 5.444], [1.944, 7.044, 12.372], [2.126, 0.716, 7.337], [5.755, 0.207, 12.507], [2.815, 2.077, 12.035], [6.137, 9.443, 5.723], [6.548, 2.133, 11.119], [1.395, 7.098, 9.683], [4.364, 7.881, 11.12], [2.199, 9.413, 13.606], [8.061, 7.379, 16.036], [5.452, 5.758, 6.846], [6.981, 0.615, 11.46], [3.242, 7.932, 6.055], [4.287, 6.706, 6.239], [5.712, 8.433, 10.587], [4.372, 2.923, 6.248], [5.309, 5.519, 8.453], [2.94, 2.415, 10.439], [8.77, 9.977, 14.895], [6.143, 5.281, 17.632], [0.83, 5.46, 17.825], [2.726, 3.183, 21.626], [4.476, 4.598, 22.112], [2.8, 7.208, 19.746], [9.532, 3.43, 19.546], [4.476, 9.845, 22.125], [6.23, 5.71, 21.831], [6.104, 8.801, 19.35], [9.724, 3.18, 21.63], [0.976, 4.595, 22.112], [2.633, -0.095, 19.22], [1.996, 3.687, 17.281], [2.725, 0.458, 21.829], [9.516, 8.171, 19.548], [4.474, 8.471, 23.597], [1.542, 1.805, 16.807], [7.972, 3.222, 23.584], [5.436, 1.388, 16.989], [2.728, 8.544, 18.317], [9.726, 1.929, 23.213], [2.725, 8.432, 21.642], [4.472, 3.226, 23.582], [0.977, 9.843, 22.125], [0.546, 3.684, 11.948], [2.486, 7.216, 14.901], [4.484, 7.997, 12.726], [9.685, 8.374, 15.878], [0.471, 3.068, 15.226], [7.978, 4.595, 22.115], [0.975, 6.03, 23.642], [8.024, 9.685, 19.945], [4.476, 0.786, 23.642], [6.223, 3.185, 21.628], [6.223, 8.433, 21.642], [9.687, 4.197, 17.635], [0.92, 4.228, 19.853], [0.976, 0.785, 23.643], [0.978, 3.224, 23.582], [7.625, 7.241, 19.363], [2.726, 7.176, 23.221], [4.565, 4.504, 20.054], [7.981, 6.029, 23.645], [9.726, 0.452, 21.834], [6.228, 0.458, 21.831], [0.946, 9.642, 20.009], [7.798, 4.338, 15.338], [10.079, 1.505, 17.139], [4.472, 2.504, 18.228], [9.727, 5.708, 21.827], [9.724, 8.429, 21.64], [4.476, 6.031, 23.641], [6.233, 5.578, 19.509], [7.974, 9.843, 22.127], [6.226, 1.933, 23.212], [0.342, 6.881, 16.646], [2.992, 3.562, 19.147], [4.424, 9.903, 20.008], [3.244, 0.412, 17.21], [2.727, 1.934, 23.211], [4.996, 10.481, 15.112], [2.724, 5.71, 21.826], [7.964, 4.554, 20.004], [4.816, 7.136, 19.853], [8.414, 0.478, 18.17], [7.976, 0.784, 23.647], [9.727, 7.176, 23.221], [0.976, 8.471, 23.597], [6.228, 7.178, 23.222], [5.436, 8.136, 17.539], [7.971, 8.47, 23.598], [7.479, 1.952, 17.032], [5.077, 7.737, 15.077], [2.77, 5.632, 18.563], [1.856, 1.74, 18.916], [10.489, 7.895, 14.02], [7.392, 8.127, 13.142], [8.841, 1.668, 19.585], [2.382, 1.381, 14.647], [5.483, 2.702, 15.369], [9.472, 9.209, 17.81], [3.168, 3.988, 13.828], [3.9, 6.053, 13.698], [8.464, 2.02, 14.33], [0.578, 6.874, 19.398], [1.487, 3.04, 13.479], [10.664, 0.746, 13.523], [3.539, 8.862, 16.269], [5.886, 9.077, 13.783], [4.471, 1.776, 13.586], [9.038, 2.95, 16.019], [5.541, 5.335, 14.953], [6.284, 6.728, 16.333], [9.102, 7.778, 11.86]]}, "notes_on_the_results": {"known_limit": "Where our DFT code holds a lanthanide's 4f shell in the core, it uses pslibrary's PAW files with an added f projector. That projector was set by agreement with VASP, so a repeat in VASP isn't wholly independent. "}, "run_times": ["melt and quench of 2 cells with the learned potential PET-MAD, 64 runs (166 atoms): 2,540 to 7,335 s each on 4 vCPUs (AMD EPYC, Intel Xeon).", "r²SCAN relaxation in our DFT code, 127 runs (166 atoms): 110 to 2,167 s each on 16 vCPUs (AMD EPYC, Intel Xeon).", "HSE06 single point in our DFT code, 3 runs (166 atoms): 571 to 743 s each on 16 vCPUs (AMD EPYC)."]}